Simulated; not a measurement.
{"formula": "Ca3Zn2P4", "space_group": "C2/m", "property": "electric field gradients and quadrupole couplings", "method": {"name": "r²SCAN", "program": "dft", "known_error": "In our tests on 74 crystals, 83 quadrupole couplings of various elements lay typically 10% from the measured ones, and within 25% four times in five, though small ones can be far off."}, "notes": ["The gradients are for atoms at rest. Vzz is the tensor's principal value of largest size. A coupling is the size of eQVzz/h, for the isotope's tabulated quadrupole moment Q (Stone, IAEA, INDC(NDS)-0833, 2021). A site's number counts its element's sites in the structure's order."], "caution": "Some of these results are doubtful; see the notes after them.", "values": {"sites": {"Ca1": {"Vzz_1e21_V_per_m2": 2.39, "asymmetry": 0.44, "isotope": "43Ca", "quadrupole_coupling_size_MHz": 2.35, "highest_NQR_line_MHz": 0.494}, "Ca2": {"Vzz_1e21_V_per_m2": 0.45, "asymmetry": 0.89, "isotope": "43Ca", "quadrupole_coupling_size_MHz": 0.447, "highest_NQR_line_MHz": 0.088}, "Zn": {"Vzz_1e21_V_per_m2": 2.47, "asymmetry": 0.46, "Vzz_axis": "at 87° to its shortest bond (to P)", "isotope": "67Zn", "quadrupole_coupling_size_MHz": 7.28, "highest_NQR_line_MHz": 2.1}, "P1": {"Vzz_1e21_V_per_m2": 1.98, "asymmetry": 0.97}, "P2": {"Vzz_1e21_V_per_m2": 10.9, "asymmetry": 0.47}}}, "structure": {"cell": {"a": 15.06, "b": 4.046, "c": 6.514, "beta": 112.95}, "sites": [["Ca", "2a", 0, 0, 0], ["Ca", "4i", 0.1421, 0, 0.571], ["Zn", "4i", 0.3286, 0, 0.0287], ["P", "4i", 0.207, 0, 0.198], ["P", "4i", 0.4933, 0, 0.3223]], "relaxed_in": "r²SCAN", "starting_structure": "a calculated one, made by putting other elements into a structure from the Materials Project or the Crystallography Open Database and relaxing it with the learned potential PET-OMat"}, "ground_state": {"method": "r²SCAN", "program": "dft", "energy_above_hull_meV_per_atom": 27, "magnetic_order": "none"}, "notes_on_the_results": {"notes": ["At Ca1, Ca2, P1 and P2, a coarser mesh of k-points may change the gradient by up to a quarter, or by 0.04 × 10²¹ V/m² where it is small.", "Where the asymmetry is near 1, Vzz's sign and axis say little.", "The remaining notes are on the crystal's structure and ground state.", "The ground state's bands, in r²SCAN, touch or overlap only slightly, and that functional can close a real gap."]}, "run_times": {"this_property": ["r²SCAN single point with electric field gradients, 2 runs (9 atoms): 16 s (1,080 k-points) and 21 s (2,560 k-points) on 16 vCPUs (AMD EPYC)."]}}